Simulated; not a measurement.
{"series": "RhF5*, on the clean faces of conductors", "what_changes": "the face", "about": "These values are gathered from the members' own records, and the series may have further members that aren't given here. A pair of members is compared in the methods that have both. The methods disagree on it if two put it in opposite orders, each by more than any stated margin, and it's otherwise too close to tell if one is within that margin. Signs are counted likewise. A percentage is null where the mean size is within the margin. Agreement between methods doesn't show that they're right.", "quantities": [{"quantity": "the energy of RhF5(g) → RhF5*, in eV", "methods_and_checks": ["Plane-wave PAW DFT. rev-vdW-DF2 made the structures and vibrations, from starts that learned potentials proposed, and r²SCAN+rVV10, optB88-vdW and RPBE are single points on those structures. optB88-vdW is close kin to rev-vdW-DF2, so their agreement shows little, and RPBE has no dispersion, so it binds large fragments too weakly. A star marks what is adsorbed. Each fragment is alone in its cell on a clean face, where a film that grows is crowded and rough. Energies are electronic, with no zero-point energy unless they say so. Against 9 binding energies of H, O and small molecules on Ru, Rh and Ir, derived from measurements, the mean absolute error was 0.33 eV (29% of the mean size) in rev-vdW-DF2, 0.49 (43%) in r²SCAN+rVV10, 0.33 (29%) in optB88-vdW and 0.29 (25%) in RPBE. In rev-vdW-DF2, all of them were too strong. RPBE's error is mostly that of NH₃ and two alkanes, which it binds too weakly or not at all. In rev-vdW-DF2, 7 differences between them of over 0.2 eV (0.61 on average) were 25% off, and 100% had the right sign. So rev-vdW-DF2 missed our pass mark (0.2 eV and 25%, with differences under 50% off and 85% right in sign). Trends between faces are barely tested. No measured case had a halogen, a precursor or a large ligand, or was on Mo or a compound. In all 26 whole reactions that were checked against tabulated enthalpies (of metal halides, carbonyls and RuO₄), all four methods put the way from the gaseous precursor to the film too far uphill, by a mean 1.6 to 1.9 eV a molecule (47% to 57% of the mean size). Their spread doesn't show this error, and how it's shared among the steps is unknown."], "members": [{"member": "MnP-type RhSi(011)", "rev-vdW-DF2": -6.74, "r²SCAN+rVV10": -7.4, "optB88-vdW": -6.97, "RPBE": -5.47}, {"member": "Rh(111)", "rev-vdW-DF2": -4.71, "r²SCAN+rVV10": -5.53, "optB88-vdW": -4.84, "RPBE": -3.22}, {"member": "RhAl(110)", "rev-vdW-DF2": -7.18, "r²SCAN+rVV10": -7.86, "optB88-vdW": -7.57, "RPBE": -6.04}], "agreement": {"margin": 0.05, "all methods but RPBE": {"on_each_member's_sign": {"agree": 3, "disagree": 0}, "on_each_pair's_order": {"agree": 3, "disagree": 0}}, "all methods": {"on_each_member's_sign": {"agree": 3, "disagree": 0}, "on_each_pair's_order": {"agree": 3, "disagree": 0}}, "r²SCAN+rVV10 against rev-vdW-DF2": {"on_each_member's_sign": {"agree": 3, "disagree": 0}, "on_each_pair's_order": {"agree": 3, "disagree": 0}, "mean_difference": -0.72, "mean_absolute_difference_as_percent_of_the_mean_size": 11.6, "mean_absolute_difference_in_changes_between_members_as_percent_of_their_mean_size": 6.5}, "optB88-vdW against rev-vdW-DF2": {"on_each_member's_sign": {"agree": 3, "disagree": 0}, "on_each_pair's_order": {"agree": 3, "disagree": 0}, "mean_difference": -0.25, "mean_absolute_difference_as_percent_of_the_mean_size": 4.0, "mean_absolute_difference_in_changes_between_members_as_percent_of_their_mean_size": 10.5}, "RPBE against rev-vdW-DF2": {"on_each_member's_sign": {"agree": 3, "disagree": 0}, "on_each_pair's_order": {"agree": 3, "disagree": 0}, "mean_difference": 1.3, "mean_absolute_difference_as_percent_of_the_mean_size": 20.9, "mean_absolute_difference_in_changes_between_members_as_percent_of_their_mean_size": 14.2}}}]}